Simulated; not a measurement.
{"formula": "FePt3O8", "space_group": "P6_3mc", "property": "Bader charges", "method": {"name": "r²SCAN, with Bader's analysis of the density", "program": "our DFT code", "known_error": "In our tests on over 100 crystals, our DFT code's and VASP's mean charges of an element differed by 0.01 e in the median, and by about 0.3 e at most, in perchlorates, where our DFT code's match a calculation with all the electrons."}, "notes": ["Sites are numbered by element in the order of the structure's list, and are given only where an element's atoms differ by 0.05 e or more.", "A Bader charge is not an oxidation state: in a salt it's usually smaller, and in an alloy it also counts how the atoms share the space.", "Our own script averages the atoms' charges, and gives any maximum of the density on a bond between two like atoms of a non-metal or metalloid to those atoms.", "Electrons between the atoms, as in an electride, count as an atom's unless the density has a maximum there.", "The values leave out spin–orbit coupling.", "The remaining notes are on the crystal's structure and ground state.", "Without a U, r²SCAN can turn an insulating oxide or halide with moments into a metal.", "r²SCAN can give a metal moments that are too large, or that the real one lacks, and can choose the wrong order."], "caution": "The crystal's structure or ground state is in some doubt; see the notes after the results.", "structure": {"cell": {"a": 6.112, "c": 8.683}, "sites": [["Fe", "2b", "1/3", "2/3", 0], ["Pt", "6c", 0.1678, 0.8322, 0.2964], ["O", "2a", 0, 0, 0.1852], ["O", "2b", "1/3", "2/3", 0.4096], ["O", "6c", 0.1625, 0.8375, 0.9113], ["O", "6c", 0.4769, 0.5231, 0.1676]], "relaxed_in": "r²SCAN", "starting_structure": "a calculated one from the Alexandria database"}, "values": {"mean_charges_e": {"Fe": 1.86, "Pt": 1.68, "O": -0.86}, "charges_of_unlike_sites_e": {"O1": -0.79, "O2": -0.78, "O3": -0.92, "O4": -0.86}, "mean_basin_volumes_Å3": {"Fe": 8.2, "Pt": 12.6, "O": 11.8}}, "ground_state": {"method": "r²SCAN", "program": "our DFT code", "energy_above_hull_meV_per_atom": 94, "magnetic_order": "ferromagnetic"}, "notes_on_the_results": {"notes": ["The remaining notes are on the crystal's structure and ground state.", "The Fe ions lie on a symmetry axis and, by a rough count from the net moment, may have their d level partly filled. Uniform strains that split it led to no clearly lower state, but no run started from a Jahn–Teller distortion that alternates from ion to ion. So r²SCAN could have missed a gap that needs such a distortion, or an order of the orbitals or charges."]}, "run_times": {"this_property": ["Our DFT code, r²SCAN single point with Bader charges (24 atoms, 384 k-points, spin-polarised): 66 s on 16 vCPUs (AMD EPYC)."]}}